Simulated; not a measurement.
{"formula": "SrYAgSe3", "space_group": "P2_1/m", "property": "Bader charges", "method": {"name": "r²SCAN+rVV10, with Bader's analysis of the density", "program": "our DFT code", "known_error": "In our tests on over 100 crystals, our DFT code's and VASP's mean charges of an element differed by 0.01 e in the median, and by about 0.3 e at most, in perchlorates, where our DFT code's match a calculation with all the electrons."}, "notes": ["Sites are numbered by element in the order of the structure's list, and are given only where an element's atoms differ by 0.05 e or more.", "A Bader charge is not an oxidation state: in a salt it's usually smaller, and in an alloy it also counts how the atoms share the space.", "Our own script averages the atoms' charges, and gives any maximum of the density on a bond between two like atoms of a non-metal or metalloid to those atoms.", "The remaining notes are on the crystal's structure and ground state.", "r²SCAN+rVV10 puts Cu's and Ag's filled d levels too high, so such a compound's gap is typically 0.6 to 1.1 eV too narrow, and can close."], "values": {"mean_charges_e": {"Ag": 0.12, "Sr": 1.53, "Y": 1.96, "Se": -1.2}, "charges_of_unlike_sites_e": {"Se1": -1.25, "Se2": -1.38, "Se3": -0.98}, "mean_basin_volumes_Å3": {"Ag": 19.4, "Sr": 19.5, "Y": 15.0, "Se": 33.9}}, "structure": {"cell": {"a": 8.38, "b": 4.149, "c": 9.247, "beta": 104.41}, "sites": [["Ag", "2e", 0.0893, 0.25, 0.0846], ["Sr", "2e", 0.2, 0.25, 0.7439], ["Y", "2e", 0.6769, 0.25, 0.665], ["Se", "2e", 0.0964, 0.25, 0.3712], ["Se", "2e", 0.562, 0.25, 0.3441], ["Se", "2e", 0.7387, 0.25, 0.9837]], "relaxed_in": "r²SCAN+rVV10", "starting_structure": "a calculated one from the Alexandria database"}, "ground_state": {"method": "r²SCAN+rVV10", "program": "our DFT code", "energy_above_hull_meV_per_atom": 0, "magnetic_order": "none"}, "run_times": {"this_property": ["Our DFT code, r²SCAN+rVV10 single point with Bader charges (12 atoms, 140 k-points): 16 s on 16 vCPUs (AMD EPYC)."]}}